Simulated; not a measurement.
{"formula": "LaAgTe2", "space_group": "P2_1/c", "property": "Bader charges", "method": {"name": "r²SCAN+rVV10, with Bader's analysis of the density", "program": "our DFT code", "known_error": "In our tests on over 100 crystals, our DFT code's and VASP's mean charges of an element differed by 0.01 e in the median, and by about 0.3 e at most, in perchlorates, where our DFT code's match a calculation with all the electrons."}, "notes": ["A Bader charge is not an oxidation state: in a salt it's usually smaller, and in an alloy it also counts how the atoms share the space.", "Our own script averages the atoms' charges, and gives any maximum of the density on a bond between two like atoms of a non-metal or metalloid to those atoms.", "The values leave out spin–orbit coupling.", "The remaining notes are on the crystal's structure and ground state.", "r²SCAN+rVV10 puts Cu's and Ag's filled d levels too high, so such a compound's gap is typically 0.6 to 1.1 eV too narrow, and can close.", "With spin–orbit coupling a gap in r²SCAN+rVV10 is usually too narrow, so it needn't be nearer the real one than the gap without."], "structure": {"cell": {"a": 8.012, "b": 8.716, "c": 8.476, "beta": 114.6}, "sites": [["Ag", "4e", 0.2428, 0.2151, 0.3436], ["La", "4e", 0.2474, 0.631, 0.5131], ["Te", "4e", 0.0563, 0.5714, 0.7833], ["Te", "4e", 0.4756, 0.1723, 0.1693]], "relaxed_in": "r²SCAN+rVV10", "starting_structure": "a calculated one from the Alexandria database"}, "values": {"mean_charges_e": {"Ag": 0.15, "La": 1.74, "Te": -0.94}, "mean_basin_volumes_Å3": {"Ag": 24.8, "La": 23.6, "Te": 43.0}}, "ground_state": {"method": "r²SCAN+rVV10", "program": "our DFT code", "energy_above_hull_meV_per_atom": 90, "magnetic_order": "none"}, "notes_on_the_results": {"notes": ["The remaining notes are on the crystal's structure and ground state.", "Another structure of this formula, one from Alexandria in space group P2_1/c too but with its atoms arranged differently, lies 84 meV per atom below the crystal."]}, "run_times": {"this_property": ["Our DFT code, r²SCAN+rVV10 single point with Bader charges (16 atoms, 72 k-points): 48 s on 16 vCPUs (Intel Xeon)."]}}